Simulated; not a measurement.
{"series": "Ions by the loss of F from SiHFX, in the gas", "what_changes": "the ligand X", "about": "These values are gathered from the members' own records, and the series may have further members that aren't given here. A pair of members is compared in the methods that have both. The methods disagree on it if two put it in opposite orders, each by more than any stated margin, and it's otherwise too close to tell if one is within that margin. Signs are counted likewise. A percentage is null where the mean size is within the margin. Agreement between methods doesn't show that they're right.", "quantities": [{"quantity": "the threshold at 0 K of dissociative attachment, with the electron on what is lost, in eV", "methods_and_checks": ["A threshold is the least energy that an electron has to bring for the parts at rest, with no barrier or resonance calculated, and a negative one means that the step gives out energy. Single points in PySCF, in a triple-zeta basis with diffuse functions (quadruple zeta for CCSD(T)), on ωB97X-D3(BJ) structures, with a shared spin–orbit shift and, unless the value is vertical, zero-point energy. A member may never have been made. Each ion has the lowest form that any start reached. Other isomers weren't searched for, and may lie lower. Thresholds of attachment aren't checked against measurements."], "members": [{"member": "e⁻ + SiHFCl → SiHCl + F⁻ (X = Cl)", "ωB97M-V": 1.64, "PBE0-D3(BJ)": 1.92, "r²SCAN-D4": 2.11, "B2GP-PLYP-D3(BJ)": 1.8, "CCSD(T)": 1.76}, {"member": "e⁻ + SiHFBr → SiHBr + F⁻ (X = Br)", "ωB97M-V": 1.61, "PBE0-D3(BJ)": 1.88, "r²SCAN-D4": 2.06, "B2GP-PLYP-D3(BJ)": 1.76, "CCSD(T)": 1.71}, {"member": "e⁻ + SiHFI → SiHI + F⁻ (X = I)", "ωB97M-V": 1.59, "PBE0-D3(BJ)": 1.83, "r²SCAN-D4": 2.01, "B2GP-PLYP-D3(BJ)": 1.72, "CCSD(T)": 1.67}], "agreement": {"margin": 0.05, "all methods": {"on_each_member's_sign": {"agree": 3, "disagree": 0}, "on_each_pair's_order": {"agree": 0, "disagree": 0, "too_close_to_tell": 3}}, "PBE0-D3(BJ) against ωB97M-V": {"on_each_member's_sign": {"agree": 3, "disagree": 0}, "on_each_pair's_order": {"agree": 0, "disagree": 0, "too_close_to_tell": 3}, "mean_difference": 0.263, "mean_absolute_difference_as_percent_of_the_mean_size": 16.3, "mean_absolute_difference_in_changes_between_members_as_percent_of_their_mean_size": null}, "r²SCAN-D4 against ωB97M-V": {"on_each_member's_sign": {"agree": 3, "disagree": 0}, "on_each_pair's_order": {"agree": 0, "disagree": 0, "too_close_to_tell": 3}, "mean_difference": 0.447, "mean_absolute_difference_as_percent_of_the_mean_size": 27.7, "mean_absolute_difference_in_changes_between_members_as_percent_of_their_mean_size": null}, "B2GP-PLYP-D3(BJ) against ωB97M-V": {"on_each_member's_sign": {"agree": 3, "disagree": 0}, "on_each_pair's_order": {"agree": 0, "disagree": 0, "too_close_to_tell": 3}, "mean_difference": 0.147, "mean_absolute_difference_as_percent_of_the_mean_size": 9.1, "mean_absolute_difference_in_changes_between_members_as_percent_of_their_mean_size": null}, "CCSD(T) against ωB97M-V": {"on_each_member's_sign": {"agree": 3, "disagree": 0}, "on_each_pair's_order": {"agree": 0, "disagree": 0, "too_close_to_tell": 3}, "mean_difference": 0.1, "mean_absolute_difference_as_percent_of_the_mean_size": 6.2, "mean_absolute_difference_in_changes_between_members_as_percent_of_their_mean_size": null}}}, {"quantity": "the threshold at 0 K of dissociative ionisation, in eV", "methods_and_checks": ["A threshold is the least energy that an electron has to bring for the parts at rest, with no barrier or resonance calculated, and a negative one means that the step gives out energy. Single points in PySCF, in a triple-zeta basis with diffuse functions (quadruple zeta for CCSD(T)), on ωB97X-D3(BJ) structures, with a shared spin–orbit shift and, unless the value is vertical, zero-point energy. A member may never have been made. Each ion has the lowest form that any start reached. Other isomers weren't searched for, and may lie lower. The check that follows covers only the members that are marked as within it. On 16 measured thresholds of dissociative ionisation (of halomethanes, three hydrides and three carbonyls), ωB97M-V is off by a mean of 0.25 eV (2.1%), which passes the limit of 3% that was set beforehand, as do its trends."], "members": [{"member": "e⁻ + SiHFCl → SiHCl⁺ + F + 2 e⁻ (X = Cl)", "ωB97M-V": 14.11, "PBE0-D3(BJ)": 14.14, "r²SCAN-D4": 14.28, "B2GP-PLYP-D3(BJ)": 14.16, "CCSD(T)": 14.27}, {"member": "e⁻ + SiHFBr → SiHBr⁺ + F + 2 e⁻ (X = Br)", "ωB97M-V": 13.96, "PBE0-D3(BJ)": 13.96, "r²SCAN-D4": 14.11, "B2GP-PLYP-D3(BJ)": 13.99, "CCSD(T)": 14.09}, {"member": "e⁻ + SiHFI → SiHI⁺ + F + 2 e⁻ (X = I)", "ωB97M-V": 13.73, "PBE0-D3(BJ)": 13.69, "r²SCAN-D4": 13.83, "B2GP-PLYP-D3(BJ)": 13.71, "CCSD(T)": 13.79}], "agreement": {"margin": 0.05, "all methods": {"on_each_member's_sign": {"agree": 3, "disagree": 0}, "on_each_pair's_order": {"agree": 3, "disagree": 0}}, "PBE0-D3(BJ) against ωB97M-V": {"on_each_member's_sign": {"agree": 3, "disagree": 0}, "on_each_pair's_order": {"agree": 3, "disagree": 0}, "mean_difference": -0.00333, "mean_absolute_difference_as_percent_of_the_mean_size": 0.2, "mean_absolute_difference_in_changes_between_members_as_percent_of_their_mean_size": 18.4}, "r²SCAN-D4 against ωB97M-V": {"on_each_member's_sign": {"agree": 3, "disagree": 0}, "on_each_pair's_order": {"agree": 3, "disagree": 0}, "mean_difference": 0.14, "mean_absolute_difference_as_percent_of_the_mean_size": 1.0, "mean_absolute_difference_in_changes_between_members_as_percent_of_their_mean_size": 18.4}, "B2GP-PLYP-D3(BJ) against ωB97M-V": {"on_each_member's_sign": {"agree": 3, "disagree": 0}, "on_each_pair's_order": {"agree": 3, "disagree": 0}, "mean_difference": 0.02, "mean_absolute_difference_as_percent_of_the_mean_size": 0.2, "mean_absolute_difference_in_changes_between_members_as_percent_of_their_mean_size": 18.4}, "CCSD(T) against ωB97M-V": {"on_each_member's_sign": {"agree": 3, "disagree": 0}, "on_each_pair's_order": {"agree": 3, "disagree": 0}, "mean_difference": 0.117, "mean_absolute_difference_as_percent_of_the_mean_size": 0.8, "mean_absolute_difference_in_changes_between_members_as_percent_of_their_mean_size": 26.3}}}, {"quantity": "the threshold at 0 K of dissociative attachment, with the electron on what remains, in eV", "methods_and_checks": ["A threshold is the least energy that an electron has to bring for the parts at rest, with no barrier or resonance calculated, and a negative one means that the step gives out energy. Single points in PySCF, in a triple-zeta basis with diffuse functions (quadruple zeta for CCSD(T)), on ωB97X-D3(BJ) structures, with a shared spin–orbit shift and, unless the value is vertical, zero-point energy. A member may never have been made. Each ion has the lowest form that any start reached. Other isomers weren't searched for, and may lie lower. Thresholds of attachment aren't checked against measurements."], "members": [{"member": "e⁻ + SiHFCl → SiHCl⁻ + F (X = Cl)", "ωB97M-V": 3.93, "PBE0-D3(BJ)": 3.85, "r²SCAN-D4": 4.02, "B2GP-PLYP-D3(BJ)": 4.03, "CCSD(T)": 3.97}, {"member": "e⁻ + SiHFBr → SiHBr⁻ + F (X = Br)", "ωB97M-V": 3.75, "PBE0-D3(BJ)": 3.68, "r²SCAN-D4": 3.85, "B2GP-PLYP-D3(BJ)": 3.85, "CCSD(T)": 3.77}, {"member": "e⁻ + SiHFI → SiHI⁻ + F (X = I)", "ωB97M-V": 3.52, "PBE0-D3(BJ)": 3.45, "r²SCAN-D4": 3.61, "B2GP-PLYP-D3(BJ)": 3.62, "CCSD(T)": 3.54}], "agreement": {"margin": 0.05, "all methods": {"on_each_member's_sign": {"agree": 3, "disagree": 0}, "on_each_pair's_order": {"agree": 3, "disagree": 0}}, "PBE0-D3(BJ) against ωB97M-V": {"on_each_member's_sign": {"agree": 3, "disagree": 0}, "on_each_pair's_order": {"agree": 3, "disagree": 0}, "mean_difference": -0.0733, "mean_absolute_difference_as_percent_of_the_mean_size": 2.0, "mean_absolute_difference_in_changes_between_members_as_percent_of_their_mean_size": 2.4}, "r²SCAN-D4 against ωB97M-V": {"on_each_member's_sign": {"agree": 3, "disagree": 0}, "on_each_pair's_order": {"agree": 3, "disagree": 0}, "mean_difference": 0.0933, "mean_absolute_difference_as_percent_of_the_mean_size": 2.5, "mean_absolute_difference_in_changes_between_members_as_percent_of_their_mean_size": 2.4}, "B2GP-PLYP-D3(BJ) against ωB97M-V": {"on_each_member's_sign": {"agree": 3, "disagree": 0}, "on_each_pair's_order": {"agree": 3, "disagree": 0}, "mean_difference": 0.1, "mean_absolute_difference_as_percent_of_the_mean_size": 2.7, "mean_absolute_difference_in_changes_between_members_as_percent_of_their_mean_size": 0.0}, "CCSD(T) against ωB97M-V": {"on_each_member's_sign": {"agree": 3, "disagree": 0}, "on_each_pair's_order": {"agree": 3, "disagree": 0}, "mean_difference": 0.0267, "mean_absolute_difference_as_percent_of_the_mean_size": 0.7, "mean_absolute_difference_in_changes_between_members_as_percent_of_their_mean_size": 4.9}}}]}